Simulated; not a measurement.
{"formula": "Nb2O5", "space_group": "C2/c", "property": "point defect", "of": {"defect": "Mo on Nb's site"}, "method": {"name": "r²SCAN supercell at one k-point, searched from several starting structures in PBEsol, relaxed in VASP, given its energies by single points in our DFT code, corrected for its size, and set against HSE06's band edges, with VASP's changes of energy in a larger supercell of 168 atoms", "program": "VASP 6.6.1 for the supercells' structures, with our DFT code for their energies, our DFT code for the band edges and the permittivity, and pydefect 0.10.1 for the correction", "known_error": "Twenty donors' levels were 0.15 eV from measured ones on average, but the seven deeper than 0.1 eV were 0.4 off and the worst 1.4; formation energies were 0.5 eV off for Schottky and Frenkel pairs, nearly all in halides, and a like calculation of neutral oxygen vacancies was 0.8 eV off; those tests had no larger supercell. All those tests but the oxygen vacancies' had VASP's energies for the supercells, and not our DFT code's. The cells weren't relaxed again in our DFT code, which would usually change the energies only slightly. A capture's relaxation and emission peak are more sensitive to that."}, "notes": ["Charges from +1 to −3 were calculated, in a supercell of 70 atoms whose images lie 9.7 Å apart. There, at one mean-value k-point, away from Γ, VASP relaxed 39 defect structures with PBEsol, and then, with r²SCAN, the best at each charge that the defect held. A relaxation stops, often at its first step in the second functional, once it is predicted to gain under 4 meV more in the first or 8 meV in the second, and that gain is counted. One that runs out of steps may have up to 50 meV left. The size correction (after Kumagai and Oba) uses a static permittivity of 17 to 58 by axis.", "Where Mo has a partly filled d or f shell, its levels are less sure, since r²SCAN misplaces such a shell.", "Each charge's spin was chosen in PBEsol, at a k-point that splits degenerate levels, so a higher one may be the true one. Only the nearest neighbours are listed, so longer bonds may be left out. In such a compound of Nb, HSE06's gap may be too wide as well as too narrow, and the levels' depths err with it. The edges' error also passes into the formation energies of charged states, and of those with a shallow or localised carrier.", "The remaining notes are on the crystal's structure and ground state.", "In a wide-gap oxide of Ti, V, Nb, Ta, Mo or W, the gap in r²SCAN is typically 0 to 15% below the measured edge of absorption, by our tests."], "caution": "Some of these results are doubtful; see the notes after them.", "structure": {"cell": {"a": 12.795, "b": 4.893, "c": 5.579, "beta": 104.56}, "sites": [["Nb", "8f", 0.1403, 0.2423, 0.251], ["O", "4e", 0, 0.1058, 0.25], ["O", "8f", 0.1099, 0.4453, 0.9733], ["O", "8f", 0.2055, 0.07, 0.6281]], "relaxed_in": "r²SCAN", "starting_structure": "a measured one from the Crystallography Open Database"}, "values": {"host_band_gap_eV": 4.07, "stable_charges": [1, 0, -2], "further_charges_may_be_stable": true, "transition_levels": [{"charges": "+1/0", "above_valence_band_eV": 3.12, "below_conduction_band_eV": 0.95}, {"charges": "0/-2", "above_valence_band_eV": 3.52, "below_conduction_band_eV": 0.55}], "formation_energy_with_fermi_level_at_valence_band_top_eV": {"+1": -2.52, "0": 0.6, "-1": 4.14, "-2": 7.64}, "formation_energy_with_fermi_level_in_mid_gap_eV": -0.48, "growth_for_these_energies": {"favours_the_defect": "most", "chemical_potentials_from_elements_at_0_K_eV": {"Mo": -1.42, "Nb": -3.97}, "in_equilibrium_with": ["solid MoO₂ from the Materials Project", "solid Nb₁₂MoO₃₃ (structure by analogy)"]}, "unpaired_electrons": {"+1": 0, "0": 1, "-2": 3}, "capture_of_a_carrier": {"charge_before": 0, "captures": "hole", "zero_phonon_line_eV": 3.12, "relaxation_energy_eV": 0.77, "mean_phonon_energy_meV": 83, "huang_rhys_factor": 9.3, "classical_barrier_to_nonradiative_capture_eV": 1.8, "emission_peak_if_radiative_eV": 2.35, "emission_width_at_300_K_eV": 0.62}}, "ground_state": {"method": "r²SCAN", "program": "our DFT code", "energy_above_hull_meV_per_atom": 0, "magnetic_order": "none"}, "notes_on_the_results": {"notes": ["Aligned by the mean electrostatic potential, HSE06's valence-band top lies 0.70 eV below r²SCAN's, and its conduction-band bottom 0.35 eV above r²SCAN's, whose gap is 3.02 eV with the supercell's settings. Unless it is said below, a deep level stays put while those edges move, so its depth changes by that edge's shift.", "The formation energies and levels are from single points in our DFT code with r²SCAN, at the same k-point, on the structures that VASP relaxed: the perfect cell's and the defect's at charges of +1, 0, −1, −2 and −3. The elements' energies are our DFT code's too, as the chemical potentials are. The structures, the spins, the orbitals that decide which states count, the changes in the larger supercell and the relaxation that follows a capture are VASP's. So are r²SCAN's own gap and band edges above, and the energy by which the perfect crystal traps a carrier, which therefore compares only roughly with the energies here.", "With r²SCAN, VASP also relaxed the states that are stable or nearly so in a larger supercell, of 168 atoms whose images lie 12.8 Å apart, and corrected them likewise. That changed their energies by +0.02 eV at +1, +0.01 eV at 0, +0.05 eV at −1 and +0.11 eV at −2. The results include those changes, while the structures, the relaxation that follows a capture and any other state's energy are the first cell's. Counting from the valence-band top, the first cell alone gave (+1/0) at 3.12 eV; (0/−2) at 3.47 eV.", "The level (0/−2) takes more than one electron at once, but there the charge −1 lies 0.02 eV higher, so near that a negative U isn't shown.", "At a charge of +1, it has 5 O at 1.73 to 2.07 Å, where Nb had 5 O at 1.80 to 2.13 Å. At a charge of 0, with one unpaired electron and 66% of the atoms' spin on one Mo, it has 5 O at 1.72 to 2.07 Å, where Nb had 5 O at 1.80 to 2.13 Å. At a charge of −2, with three unpaired electrons and 63% of the atoms' spin on one Mo, it has 6 O at 1.93 to 2.15 Å, where Nb had 6 O at 1.80 to 2.22 Å.", "At a charge of 0 the defect can capture a hole from the valence-band top, which frees 3.12 eV. The atoms then move, by 1.6 amu^½ Å in mass-weighted distance, and give 0.77 eV to phonons, so the emission peaks at 2.35 eV. Of that relaxation, 0.30 eV is the correction for the cell's size, mostly for the ions' polarisation beyond it. The motion and its forces are only those within the cell. By the forces that set off that motion, the phonons' mean energy is 83 meV, and so the Huang–Rhys factor is 9.3. That makes the band 0.59 eV wide at half its height in the cold, and 0.62 eV at 300 K. The two states' parabolas cross 1.8 eV up, which is the classical barrier to capture without light. Any error in HSE06's gap passes into these energies. Stiff modes rule the phonons' mean energy, so the Huang–Rhys factor is a lower bound. The hole is taken from its band's edge, though by this method it first traps itself in this crystal, by 0.43 eV, which would lower the zero-phonon line by as much. In our tests in GaN, this method's emission peaks were 0.15 to 0.9 eV too low.", "With the Fermi level at the valence-band top, the formation energy is 13.44 eV at a charge of −3. By these runs that charge is never stable, and in a larger cell the defect may not keep it.", "O₂ is taken as no richer than at 1000 K and 1 bar, and all else is at 0 K. With the Fermi level less than 2.52 eV above the valence-band top, or less than 0.25 eV below the conduction-band bottom, its energy is below zero, so it would form until it had pushed the Fermi level back."]}, "run_times": {"this_property": ["Our DFT code, r²SCAN single point, 7 runs: from 4 s (14 atoms, 60 k-points) to 45 s (70 atoms, 1 k-point, spin-polarised, charged cell) on 4 vCPUs, summing to 3.0 min.", "Our DFT code, HSE06 single point with band energies (14 atoms, 36 k-points, bands at 7 k-points): 54 s on 16 vCPUs (AMD EPYC).", "Our DFT code, r²SCAN single point with band energies (14 atoms, 120 k-points, bands at 4 k-points): 5 s on 4 vCPUs (AMD EPYC).", "Our DFT code, r²SCAN DFPT Γ-point phonons, permittivity and Born charges with their ground state (14 atoms, 60 k-points, 60-point k-mesh for the density and further k-points of its own for the field's response): 16 s on 16 vCPUs (AMD EPYC).", "pydefect, finite-size charge corrections, 46 runs: 2 to 4 s each on 4 vCPUs, summing to 97 s.", "Its runs, timed or not, include those on the perfect crystal, and any on an element, but not those behind its hull of competing phases."]}}